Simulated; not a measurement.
{"series": "Guests put into the same voids of amorphous W₃₉Si₂₃N₃₈, in which only the guest changes", "guest": "K", "host": "amorphous W₃₉Si₂₃N₃₈", "what": "One extra K atom, put in turn into each cell's roomiest void and the roomiest that lies 4.5 Å or more from that, and the lowest way that was found out of the place in which it comes to rest. That can be the site of a host atom, which it has pushed away. These are single hops, often uphill or with neighbours moving too, and not a path across the film.", "method": "Plane-wave PAW DFT in our DFT code, in neutral cells at the host's own lattice, with a Gaussian smearing of 0.1 eV and no vibrational terms. r²SCAN relaxed the atoms to about 0.025 eV/Å, and ran climbing-image elastic bands to 0.06, at the one k-point (¼, ¼, ¼) and without the program's default test that a top has only one unstable direction. Its energies are single points with a search for lower electronic states, on a shifted 2×2×2 mesh, with a smooth cutoff centred on 510 eV, and are extrapolated to no smearing. PBEsol and RPBE have the same structures, scaled to the host's volume in that functional, with no relaxation or search of their own, so a very low barrier can come out negative. They start from r²SCAN's state, or for a foreign guest from V to Ni afresh, with a moment on it.", "search": "The learned potential PET-MAD-S 1.6 let the guest fall, up to six times, to any lower state that it found within 2 Å or behind a barrier under 0.3 eV. It then pulled it in up to 16 directions until it rested in a well 2 Å or more away, and relaxed up to six of those paths. r²SCAN ran up to four of the lowest. From r²SCAN's start, another learned potential then made bands to up to 32 points around the guest, and r²SCAN ran up to three of the lowest. Where r²SCAN met a lower start, both searches proposed again from there, for up to six rounds in all. r²SCAN's lowest band from the last start that moves the guest 1.8 Å or more is given, with any that ends in a well preferred.", "definitions": "The solution energy is the cell's with the guest, less the host's and that of an atom of the guest's element. Where the host relaxed to a lower state once the guest was taken out, that state is the reference (host_settled_by_eV). The barrier is the path's top over its start, and the top over the element is the sum of those two. Any settling of the glass along the path counts in its top and end. An element's reference is its crystal, relaxed in each functional: body-centred cubic K. A rate is (kT/h) exp(−barrier/kT), with that prefactor assumed, for a guest that is already at the start. It ignores the hop back, and so is no rate of diffusion. Neighbours lie within 0.45 Å of the sum of the two covalent radii. Charges and volumes are Bader's, and are null where the program warned of unstable basins at or beside the guest, and for Be, whose charges proved erratic. Moments are Hirshfeld's, and in a host that is otherwise no magnet a small one on the cell alone may be an artefact. atoms_near lists those within 3.6 Å of the guest, by their x, y and z from it in Å. band is at the one k-point, and gives each image's distance of the guest from its start in Å, and its energy in eV. Of the other bands, an unfinished one was usually stopped as too high, so its top is no saddle, and one to no well ends under 0.05 eV below its top. band's_warnings are the program's own codes. estimated_change_at_a_relaxed_volume_eV comes from the pressures and the bulk modulus, and isn't included in any value.", "lab_check": "This missed its check. It rests on three loose measurements of Cu's activation energy, with a mark of 25% on average. The last probably includes the energy of solution, and our mean top over the element is 58% under it. We found no value that we could use for amorphous Ta–N, Ta–Si–N, Ti–Si–N, W–N or a carbide. In 32 scored cases in metallic glasses the same barrier was on average 53% off, and too low in all. So these single hops' barriers and rates shouldn't be taken for those of long-range diffusion. No solution energy was checked.", "known_errors": "Sites differ, so in nitrides and carbides a case's mean solution energy has a standard error of about 0.24 eV (34% of its typical size), and its mean barrier one of 0.23 eV (18%). In other hosts those are 0.16 eV (26%) and 0.18 eV (16%). A missed path leaves a barrier too high, and a missed site leaves a solution energy too high and usually its barrier too low. A settling of the glass that no run exposed counts as binding, and leaves a solution energy too low. The later rounds of the search lowered the first round's top by over 0.1 eV in 161 of 791 voids. In 5% of hops the motion across the top is chiefly the host's, so the barrier of the guest's own step may differ. In 15 cases, a search twice as hard from another seed moved 90 solution energies by a mean of 0.24 eV (31% of their mean size): 22 down and 14 up by over 0.1 eV, and at worst by 2.0. It moved 88 barriers by a mean of 0.29 eV (22% of their mean size): 22 down and 24 up by over 0.1 eV, and at worst by 2.5. It moved those 15 cases' mean barriers by a mean of 0.16 eV (12% of their mean size). Going from the one k-point to the mesh moved 1309 barriers of voids and vacancies by a mean of 0.05 eV (5% of their mean size), and a 3×3×3 mesh then moved 16 voids' barriers by a mean of 0.02 eV (1% of their mean size). VASP's r²SCAN, on the same structures, differed from 23 barriers by a mean of 0.005 eV (0.5% of their mean size). The test of a top's order left 13 voids' barriers unchanged, 12 of them in metallic glasses. Three more, in trial cells of nitrides, gave no comparison, as the repeat found a lower start. No larger cell was tried.", "the_host": {"cells": "3 periodic cells with no surface, chosen from four or five for a low energy and no strong Bragg peak, though so small a cell can be partly ordered or demixed. Learned potentials quenched them from the melt (NEP89, under 1 GPa, at about 7 and 30 K/ps), with springs to keep hot anions from pairing. The learned PET-MAD-S 1.6 annealed each briefly and kept whichever of 330 or more local disturbances, swaps of unlike atoms among them, lowered it, and r²SCAN relaxed it to about zero stress. Such a glass can still settle further, and a deposited film can be more porous, less pure or crystalline.", "atoms_in_a_cell": {"N": 43, "Si": 26, "W": 43}, "in_r²SCAN_without_spin": {"density_g_cm3": 10.99, "one_cell's_rough_bulk_modulus_GPa": 190, "states_at_the_Fermi_level_per_eV_and_atom": 0.27, "mean_Bader_charges_e": {"N": -1.89, "Si": 1.61, "W": 0.91}}}, "over_the_voids": {"solution_energy_eV": {"count": 6, "mean": {"r²SCAN": 0.39, "PBEsol": 0.16, "RPBE": 0.81}, "r²SCAN's_range": [-1.11, 2.05], "r²SCAN's_standard_error": 0.45, "methods'_agreement_beyond_0.05_eV": {"on_each_member's_sign": {"agree": 4, "disagree": 2}, "on_each_pair's_order": {"agree": 13, "disagree": 1, "too_close_to_tell": 1}}}, "barrier_eV": {"count": 5, "mean": {"r²SCAN": 2.78, "PBEsol": 2.74, "RPBE": 2.55}, "r²SCAN's_range": [1.45, 5.51], "r²SCAN's_standard_error": 0.73, "methods'_agreement_beyond_0.05_eV": {"on_each_member's_sign": {"agree": 5, "disagree": 0}, "on_each_pair's_order": {"agree": 9, "disagree": 1}}}, "top_over_the_element_eV": {"count": 5, "mean": {"r²SCAN": 3.47, "PBEsol": 3.2, "RPBE": 3.69}, "r²SCAN's_range": [2.33, 5.12], "r²SCAN's_standard_error": 0.64, "methods'_agreement_beyond_0.05_eV": {"on_each_member's_sign": {"agree": 5, "disagree": 0}, "on_each_pair's_order": {"agree": 7, "disagree": 2, "too_close_to_tell": 1}}}}, "voids": [{"cell": 1, "doubts": ["Some of these results are doubtful; see the notes after them."], "solution_energy_eV": {"PBEsol": -0.43, "RPBE": 0.32}, "barrier_eV": {"r²SCAN": 2.43, "PBEsol": 2.41, "RPBE": 2.01}, "top_over_the_element_eV": {"PBEsol": 1.98, "RPBE": 2.32}, "end_over_start_eV": {"r²SCAN": 2.15, "PBEsol": 2.09, "RPBE": 1.71}, "barrier_in_VASP_on_the_same_structures_eV": {"r²SCAN": 2.4}, "log10_of_the_hop's_rate_per_s": {"100 °C": {"r²SCAN": -19.9, "PBEsol": -19.7, "RPBE": -14.2, "spread": 5.7}, "400 °C": {"r²SCAN": -5.0, "PBEsol": -4.9, "RPBE": -1.9, "spread": 3.1}}, "in_r²SCAN": {"start's_distance_from_the_void_Å": 0.4, "at_the_start": {"neighbours": {"N": {"count": 6, "shortest_Å": 2.48, "mean_Å": 2.7}, "Si": {"count": 5, "shortest_Å": 2.92, "mean_Å": 3.2}, "W": {"count": 7, "shortest_Å": 3.14, "mean_Å": 3.54}}, "charge_e": 0.76, "volume_Å³": 15.1, "moment_μB": 0.0, "atoms_near": "N -1.10 -2.19 -0.42; N 1.50 1.86 1.15; N 1.02 1.55 -1.93; N -1.86 1.78 -0.77; N 0.49 -0.47 2.66; Si 2.23 1.78 -0.59; N 2.89 0.10 -0.56; Si 1.76 0.71 2.43; W 0.85 -3.02 -0.22; Si -1.01 -2.06 -2.17; W -2.27 1.90 1.16; N 0.66 -2.27 -2.20; W -1.13 1.64 -2.64; Si 0.14 3.05 1.31; N -1.39 -0.58 -3.01; N 1.90 -2.64 1.33; Si -2.91 -0.56 1.88; W -1.86 -2.73 1.26"}, "host_atoms_displaced_over_1_Å_at_the_start": {"N": 2, "Si": 1, "W": 1}, "rise_in_the_cell's_pressure_on_insertion_GPa": 1.39, "estimated_change_at_a_relaxed_volume_eV": {"solution_energy": -0.08, "barrier": -0.36}, "at_the_top": {"neighbours": {"N": {"count": 6, "shortest_Å": 2.38, "mean_Å": 2.75}, "Si": {"count": 3, "shortest_Å": 2.8, "mean_Å": 2.92}, "W": {"count": 8, "shortest_Å": 3.06, "mean_Å": 3.48}}, "charge_e": 0.71, "volume_Å³": 15.1, "moment_μB": 0.0, "atoms_near": "N -1.58 0.98 -1.48; N 1.67 -1.70 -0.18; N 0.64 2.42 -0.47; Si -0.18 -0.43 2.77; N 1.16 0.00 -2.66; Si 1.65 -1.52 -1.94; Si -2.77 -0.17 -1.09; W 0.40 2.65 1.49; N -0.85 -2.95 0.38; W 0.84 -2.55 1.54; N -1.92 -0.68 2.43; W -0.65 0.95 -3.13; N -2.82 -1.83 -0.77; N -3.37 0.74 0.36; W 1.47 2.19 -2.25; W -1.22 3.01 -1.24; W -2.51 -2.13 1.31"}, "moving_most_across_the_top": "N, 5.7 Å from the guest", "at_the_end": {"neighbours": {"N": {"count": 6, "shortest_Å": 2.41, "mean_Å": 2.7}, "Si": {"count": 3, "shortest_Å": 2.76, "mean_Å": 2.88}, "W": {"count": 8, "shortest_Å": 3.09, "mean_Å": 3.47}}, "charge_e": 0.71, "volume_Å³": 14.9, "moment_μB": 0.0}, "jump_Å": 2.72, "neighbours_left_behind": 10, "other_atoms_that_moved_over_1_Å": [], "band": [[0.0, 0.0], [0.3, 0.29], [0.7, 1.08], [1.4, 2.09], [2.2, 2.34], [2.6, 2.36], [2.7, 2.38], [2.7, 2.25], [2.7, 2.21]], "other_bands'_tops_eV": ["2.34 (to no well)", "5.86 (unfinished)"], "moved_with_spin": false, "rise_in_the_cell's_pressure_from_start_to_top_GPa": 2.5}, "notes_on_the_results": {"doubts": ["The motion across the top is chiefly that of other atoms, so the barrier of the hopping atom's own step may differ."]}}, {"cell": 1, "solution_energy_eV": {"r²SCAN": 0.88, "PBEsol": 0.64, "RPBE": 1.39}, "barrier_eV": {"r²SCAN": 1.45, "PBEsol": 1.7, "RPBE": 1.35}, "top_over_the_element_eV": {"r²SCAN": 2.33, "PBEsol": 2.34, "RPBE": 2.74}, "end_over_start_eV": {"r²SCAN": 0.42, "PBEsol": 0.85, "RPBE": 0.34}, "log10_of_the_hop's_rate_per_s": {"100 °C": {"r²SCAN": -6.7, "PBEsol": -10.0, "RPBE": -5.4, "spread": 4.6}, "400 °C": {"r²SCAN": 2.3, "PBEsol": 0.4, "RPBE": 3.0, "spread": 2.6}}, "in_r²SCAN": {"start's_distance_from_the_void_Å": 1.4, "at_the_start": {"neighbours": {"N": {"count": 7, "shortest_Å": 2.36, "mean_Å": 2.74}, "Si": {"count": 6, "shortest_Å": 2.67, "mean_Å": 3.13}, "W": {"count": 3, "shortest_Å": 2.74, "mean_Å": 3.5}}, "charge_e": 0.73, "volume_Å³": 14.7, "moment_μB": 0.0, "atoms_near": "N 0.44 0.96 2.11; N 0.57 1.06 -2.10; N 1.76 -1.75 0.74; Si -1.13 0.13 2.41; W -0.61 -0.53 -2.62; N -2.35 0.40 -1.43; N -0.72 -1.61 2.16; Si 1.83 -2.21 -1.05; N -2.62 0.14 1.58; N 0.22 3.12 0.35; Si 2.34 1.22 -1.74; Si 0.71 -2.69 1.68; Si 0.87 2.59 1.89; Si -3.33 0.12 -0.02"}, "host_atoms_displaced_over_1_Å_at_the_start": {}, "rise_in_the_cell's_pressure_on_insertion_GPa": 1.51, "estimated_change_at_a_relaxed_volume_eV": {"solution_energy": -0.09, "barrier": -0.17}, "at_the_top": {"neighbours": {"N": {"count": 8, "shortest_Å": 2.46, "mean_Å": 2.77}, "Si": {"count": 6, "shortest_Å": 2.75, "mean_Å": 2.94}, "W": {"count": 4, "shortest_Å": 2.89, "mean_Å": 3.35}}, "charge_e": 0.7, "volume_Å³": 14.1, "moment_μB": 0.0, "cell's_moment_μB": 0.6, "atoms_near": "N 0.72 0.24 2.34; N -0.98 -0.49 -2.29; N -1.91 -1.99 0.06; Si 1.93 -0.99 1.70; N -2.76 0.26 -0.17; N -1.57 1.75 1.47; Si 0.00 1.83 2.15; N 2.77 -0.01 0.59; Si -2.37 -0.95 -1.33; N -1.29 2.09 -1.51; W 0.46 1.15 -2.61; Si -2.29 1.91 -0.10; N 1.65 -2.49 0.83; Si 2.85 -0.47 -1.17; Si -0.59 -3.06 -0.01; W 0.97 -1.40 -2.70; W -2.61 -0.55 1.78; N 0.43 -3.08 -1.38; N 1.47 2.64 1.75"}, "moving_most_across_the_top": "Si, 3.1 Å from the guest", "at_the_end": {"neighbours": {"N": {"count": 8, "shortest_Å": 2.5, "mean_Å": 2.79}, "Si": {"count": 6, "shortest_Å": 2.7, "mean_Å": 3.01}, "W": {"count": 5, "shortest_Å": 3.07, "mean_Å": 3.44}}, "charge_e": 0.7, "volume_Å³": 14.4, "moment_μB": 0.0, "cell's_moment_μB": 0.5}, "jump_Å": 2.4, "neighbours_left_behind": 7, "other_atoms_that_moved_over_1_Å": ["N 1.4", "Si 1.3", "N 1.1"], "band": [[0.0, 0.0], [0.1, 0.87], [0.0, 0.41], [0.1, 0.14], [0.2, 0.11], [0.7, 0.37], [1.7, 0.41], [1.8, 0.88], [2.0, 1.5], [2.4, 0.43]], "moved_with_spin": false, "rise_in_the_cell's_pressure_from_start_to_top_GPa": 1.37}}, {"cell": 2, "solution_energy_eV": {"r²SCAN": -0.38, "PBEsol": -0.37, "RPBE": 0.17}, "barrier_eV": {"r²SCAN": 5.51, "PBEsol": 5.3, "RPBE": 5.27}, "top_over_the_element_eV": {"r²SCAN": 5.12, "PBEsol": 4.93, "RPBE": 5.44}, "end_over_start_eV": {"r²SCAN": 3.45, "PBEsol": 3.38, "RPBE": 3.42}, "log10_of_the_hop's_rate_per_s": {"100 °C": {"r²SCAN": -61.5, "PBEsol": -58.7, "RPBE": -58.3, "spread": 3.2}, "400 °C": {"r²SCAN": -28.1, "PBEsol": -26.5, "RPBE": -26.3, "spread": 1.8}}, "in_r²SCAN": {"start's_distance_from_the_void_Å": 0.3, "at_the_start": {"neighbours": {"N": {"count": 6, "shortest_Å": 2.4, "mean_Å": 2.74}, "Si": {"count": 8, "shortest_Å": 2.9, "mean_Å": 3.17}, "W": {"count": 3, "shortest_Å": 3.48, "mean_Å": 3.77}}, "charge_e": 0.76, "volume_Å³": 15.3, "moment_μB": 0.0, "atoms_near": "N 0.11 0.68 -2.30; N 1.68 0.64 1.74; N -2.57 -0.57 -0.04; N 0.45 2.74 -0.49; Si 0.98 -0.73 2.63; Si 0.18 -2.89 0.21; N -1.69 2.07 1.29; Si -2.76 1.14 0.28; N -0.70 -0.91 2.90; Si -0.36 3.07 0.98; Si -1.41 1.32 -2.65; Si 0.93 -0.52 -3.16; Si 3.11 -0.32 1.15; Si -2.50 -1.94 1.14; N -2.57 1.84 -1.34; N 2.44 -0.80 -2.35; W 1.35 2.34 -2.20"}, "host_atoms_displaced_over_1_Å_at_the_start": {}, "rise_in_the_cell's_pressure_on_insertion_GPa": 1.95, "estimated_change_at_a_relaxed_volume_eV": {"solution_energy": -0.1, "barrier": -0.14}, "at_the_top": {"neighbours": {"N": {"count": 5, "shortest_Å": 2.29, "mean_Å": 2.47}, "Si": {"count": 4, "shortest_Å": 2.71, "mean_Å": 2.86}, "W": {"count": 9, "shortest_Å": 2.79, "mean_Å": 3.56}}, "charge_e": 0.67, "volume_Å³": 13.4, "moment_μB": 0.0, "atoms_near": "N 0.41 1.39 -1.78; N -1.18 -1.89 -0.61; N 1.05 1.58 1.37; N -0.17 -1.14 2.13; Si 0.79 0.21 2.58; Si -1.11 -2.23 1.09; W -1.81 1.19 -1.76; Si -0.05 -2.02 -1.95; W 2.01 1.89 -0.52; N 2.96 -0.04 -0.39; Si -2.65 -1.21 -1.33; N -1.21 2.87 -0.75; N 1.53 -2.48 -1.58; N -3.02 0.45 1.64; W 0.27 3.40 0.77; W 2.75 -0.86 -2.05"}, "moving_most_across_the_top": "the guest", "at_the_end": {"neighbours": {"N": {"count": 8, "shortest_Å": 2.37, "mean_Å": 2.58}, "Si": {"count": 4, "shortest_Å": 2.62, "mean_Å": 2.97}, "W": {"count": 8, "shortest_Å": 2.53, "mean_Å": 3.25}}, "charge_e": 0.64, "volume_Å³": 11.7, "moment_μB": 0.0}, "jump_Å": 4.52, "neighbours_left_behind": 13, "other_atoms_that_moved_over_1_Å": [], "band": [[0.0, 0.0], [0.1, -0.02], [0.2, 1.11], [0.3, 1.39], [1.4, 2.29], [2.4, 4.12], [3.4, 5.47], [4.3, 4.22], [4.4, 4.5], [4.5, 4.14], [4.5, 3.38]], "other_bands'_tops_eV": ["2.36 (to no well)", "2.36 (to no well)", "2.36 (to no well)", "3.46 (to no well)"], "proposed_paths_that_gave_no_band": 1, "moved_with_spin": false, "rise_in_the_cell's_pressure_from_start_to_top_GPa": 1.18}}, {"cell": 2, "solution_energy_eV": {"r²SCAN": 2.05, "PBEsol": 1.73, "RPBE": 2.45}, "barrier_eV": {"r²SCAN": 2.92, "PBEsol": 2.76, "RPBE": 2.66}, "top_over_the_element_eV": {"r²SCAN": 4.97, "PBEsol": 4.49, "RPBE": 5.11}, "end_over_start_eV": {"r²SCAN": 2.37, "PBEsol": 2.24, "RPBE": 2.15}, "log10_of_the_hop's_rate_per_s": {"100 °C": {"r²SCAN": -26.5, "PBEsol": -24.4, "RPBE": -23.0, "spread": 3.5}, "400 °C": {"r²SCAN": -8.7, "PBEsol": -7.5, "RPBE": -6.8, "spread": 1.9}}, "in_r²SCAN": {"start's_distance_from_the_void_Å": 1.0, "at_the_start": {"neighbours": {"N": {"count": 4, "shortest_Å": 2.4, "mean_Å": 2.51}, "Si": {"count": 2, "shortest_Å": 2.69, "mean_Å": 2.89}, "W": {"count": 11, "shortest_Å": 2.81, "mean_Å": 3.35}}, "charge_e": 0.6, "volume_Å³": 13.2, "moment_μB": 0.0, "cell's_moment_μB": 0.4, "atoms_near": "N -1.02 1.33 1.71; N -1.67 -0.39 -1.73; N 1.12 -1.31 1.90; N 1.17 2.37 0.03; Si -1.21 1.39 -1.97; W 1.57 -1.36 -1.89; W 0.26 0.23 2.85; W -0.32 -2.63 1.19; Si -2.52 1.57 0.84; W 1.28 2.09 -1.98; W 2.62 -1.76 0.49; N -2.23 2.21 -0.76; W 0.17 2.89 1.63; W -1.03 -2.64 -1.76; N -3.43 0.11 0.61; W 3.12 1.78 0.11"}, "host_atoms_displaced_over_1_Å_at_the_start": {}, "rise_in_the_cell's_pressure_on_insertion_GPa": 1.65, "estimated_change_at_a_relaxed_volume_eV": {"solution_energy": -0.07, "barrier": -0.17}, "at_the_top": {"neighbours": {"N": {"count": 4, "shortest_Å": 2.31, "mean_Å": 2.49}, "Si": {"count": 4, "shortest_Å": 2.64, "mean_Å": 3.05}, "W": {"count": 8, "shortest_Å": 2.5, "mean_Å": 3.32}}, "charge_e": 0.62, "volume_Å³": 13.3, "moment_μB": 0.0}, "moving_most_across_the_top": "the guest", "at_the_end": {"neighbours": {"N": {"count": 3, "shortest_Å": 2.47, "mean_Å": 2.64}, "Si": {"count": 4, "shortest_Å": 2.78, "mean_Å": 2.85}, "W": {"count": 10, "shortest_Å": 2.63, "mean_Å": 3.42}}, "charge_e": 0.58, "volume_Å³": 13.3, "moment_μB": 0.0, "cell's_moment_μB": 0.2}, "jump_Å": 2.59, "neighbours_left_behind": 9, "other_atoms_that_moved_over_1_Å": ["W 1.8"], "band": [[0.0, 0.0], [0.1, 0.9], [0.1, 2.27], [0.1, 1.91], [0.2, 2.18], [0.6, 2.56], [1.4, 2.91], [2.1, 2.64], [2.6, 2.31]], "other_bands'_tops_eV": ["4.07 (unfinished)", "4.19 (unfinished)", "4.47 (unfinished)", "4.62 (unfinished)", "4.40 (unfinished)"], "moved_with_spin": false, "rise_in_the_cell's_pressure_from_start_to_top_GPa": 1.46}}, {"cell": 3, "no_barrier": "The search confirmed no path to another well. That sets no bound on its barrier.", "solution_energy_eV": {"r²SCAN": -1.11, "PBEsol": -1.32, "RPBE": -0.8}, "in_r²SCAN": {"start's_distance_from_the_void_Å": 1.5, "at_the_start": {"neighbours": {"N": {"count": 5, "shortest_Å": 2.41, "mean_Å": 2.7}, "Si": {"count": 3, "shortest_Å": 3.17, "mean_Å": 3.29}, "W": {"count": 4, "shortest_Å": 3.27, "mean_Å": 3.5}}, "charge_e": 0.78, "volume_Å³": 16.9, "moment_μB": 0.0}, "host_atoms_displaced_over_1_Å_at_the_start": {"N": 3, "W": 2}, "rise_in_the_cell's_pressure_on_insertion_GPa": 4.03, "estimated_change_at_a_relaxed_volume_eV": {"solution_energy": -0.37}}}, {"cell": 3, "took_the_site_of_a_host_atom": "N", "doubts": ["Some of these results are doubtful; see the notes after them."], "solution_energy_eV": {"r²SCAN": 0.87, "PBEsol": 0.72, "RPBE": 1.36}, "barrier_eV": {"r²SCAN": 1.62, "PBEsol": 1.53, "RPBE": 1.46}, "top_over_the_element_eV": {"r²SCAN": 2.49, "PBEsol": 2.24, "RPBE": 2.82}, "end_over_start_eV": {"r²SCAN": 1.54, "PBEsol": 1.44, "RPBE": 1.38}, "log10_of_the_hop's_rate_per_s": {"100 °C": {"r²SCAN": -9.0, "PBEsol": -7.8, "RPBE": -6.9, "spread": 2.1}, "400 °C": {"r²SCAN": 1.0, "PBEsol": 1.7, "RPBE": 2.2, "spread": 1.2}}, "host_settled_by_eV": {"r²SCAN": 1.21}, "in_r²SCAN": {"start's_distance_from_the_void_Å": 1.6, "at_the_start": {"neighbours": {"N": {"count": 5, "shortest_Å": 2.55, "mean_Å": 2.72}, "Si": {"count": 6, "shortest_Å": 2.92, "mean_Å": 3.12}, "W": {"count": 6, "shortest_Å": 2.81, "mean_Å": 3.29}}, "charge_e": 0.66, "volume_Å³": 14.0, "moment_μB": 0.0, "atoms_near": "N 0.08 -2.41 0.82; N -1.72 1.89 -0.34; N 0.97 2.44 0.49; W -2.17 1.04 1.45; N 0.61 -0.08 2.82; Si -0.22 -1.67 2.38; Si -0.33 2.85 -0.55; N -1.72 -0.69 2.27; W 2.08 -2.12 0.29; W 1.03 -1.21 -2.62; Si -1.10 -2.10 -1.97; Si 2.77 0.22 -1.49; W 0.65 1.95 2.42; Si -0.18 1.14 -2.96; N -2.45 -1.93 -0.97; N 0.33 2.62 -2.17; Si -3.38 -0.79 -0.03"}, "host_atoms_displaced_over_1_Å_at_the_start": {"N": 1, "W": 1}, "rise_in_the_cell's_pressure_on_insertion_GPa": 1.86, "estimated_change_at_a_relaxed_volume_eV": {"solution_energy": -0.24, "barrier": -0.19}, "at_the_top": {"neighbours": {"N": {"count": 4, "shortest_Å": 2.25, "mean_Å": 2.5}, "Si": {"count": 4, "shortest_Å": 2.8, "mean_Å": 3.02}, "W": {"count": 9, "shortest_Å": 2.75, "mean_Å": 3.58}}, "charge_e": 0.7, "volume_Å³": 14.5, "moment_μB": 0.0, "cell's_moment_μB": 0.5, "atoms_near": "N 1.46 -1.66 -0.44; N -1.25 1.43 1.61; N -1.44 -0.69 -2.01; N 1.67 1.25 1.67; W -0.95 2.58 0.04; Si -2.49 0.53 -1.16; Si 2.01 -0.43 2.26; Si -0.03 -0.92 -2.93; Si 0.49 -2.86 -1.23; N -0.17 2.66 -1.81; W 3.16 -0.67 -0.82; N -1.04 -3.15 -0.45; W 0.24 1.06 3.21; W -2.38 0.09 2.65"}, "moving_most_across_the_top": "the guest", "at_the_end": {"neighbours": {"N": {"count": 4, "shortest_Å": 2.34, "mean_Å": 2.51}, "Si": {"count": 5, "shortest_Å": 2.7, "mean_Å": 3.02}, "W": {"count": 8, "shortest_Å": 3.08, "mean_Å": 3.43}}, "charge_e": 0.67, "volume_Å³": 13.9, "moment_μB": 0.0}, "jump_Å": 3.11, "neighbours_left_behind": 10, "other_atoms_that_moved_over_1_Å": ["Si 1.3", "N 1.1"], "band": [[0.0, 0.0], [0.2, 0.4], [0.3, 0.66], [0.5, 1.28], [1.1, 1.44], [2.0, 1.65], [3.1, 1.47]], "other_bands'_tops_eV": ["1.65", "2.51", "3.68 (unfinished)", "4.51 (unfinished)"], "moved_with_spin": false, "rise_in_the_cell's_pressure_from_start_to_top_GPa": 0.97}, "notes_on_the_results": {"doubts": ["The host settled by 1.2 eV around this guest, so its cell is no longer quite the one that other guests met."]}}], "run_times": ["a search for paths on the learned potential PET-MAD-S 1.6 (113 atoms): 4,115 s on 16 vCPUs (Intel Xeon).", "r²SCAN relaxations and elastic bands in our DFT code, for a guest in a void, 14 runs (113 atoms): 22 to 148 s each on one H100.", "searches for saddles and their ends with a learned potential, and not DFT, 6 runs (113 atoms): 18 to 38 s each on one shared H100.", "searches for lower electronic states, and single points in r²SCAN, PBEsol and RPBE, in our DFT code, 8 runs (112 to 113 atoms): 30 to 114 s each on one H100.", "a search for paths on the learned potential PET-MAD-S 1.6, 4 runs (113 atoms): 1,948 to 2,447 s each on 4 vCPUs (AMD EPYC).", "r²SCAN relaxation of an element's crystal in our DFT code (1 atoms): 8 s on 8 vCPUs (AMD EPYC).", "PBEsol relaxation of an element's crystal in our DFT code (1 atoms): 7 s on 8 vCPUs (AMD EPYC).", "RPBE relaxation of an element's crystal in our DFT code (1 atoms): 8 s on 8 vCPUs (AMD EPYC).", "searches for lower electronic states, and single points in r²SCAN, PBEsol and RPBE, in our DFT code, 2 runs (112 atoms): 32 s each on one H200."]}